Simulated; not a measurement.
{"formula": "C26H32N2NiO2S4", "space_group": "P-1", "property": "band gap", "method": {"name": "HSE06, without phonons or spin–orbit coupling, but for the values that name the coupling", "program": "dft", "known_error": ""}, "notes": ["If this gap lies between the filled and the empty d levels of Ni, HSE06 may overstate it, since in pyrite it sets such levels over 1 eV farther apart than GW does (Zhang and Jiang, 2021, Front. Chem. 9, 747972).", "HSE06's band edges were sought on its k-mesh, at points where the ground state's bands lie at or near their edges, and where its own levels pointed to a narrower gap. So a place that symmetry doesn't fix is usually taken from those bands, and is only rough.", "Coordinates of k are in the reciprocal axes of the conventional cell."], "values": {"band_gap_eV": 3.32, "gap_type": "direct", "valence_top_at": "near k = (0.3, 0.25, 0.2)", "conduction_bottom_at": "near k = (0.3, 0.25, 0.2)", "least_direct_gap_eV": 3.32, "band_gap_with_spin_orbit_eV": 3.3}, "structure": {"cell": {"a": 6.296, "b": 7.533, "c": 14.443, "alpha": 94.76, "beta": 97.59, "gamma": 108.23}, "sites": [["N", "2i", 0.3157, 0.2022, 0.7633], ["H", "2i", -0.0144, 0.7358, 0.4826], ["H", "2i", -0.0165, 0.3219, 0.6835], ["H", "2i", 0.0029, 0.2726, 0.859], ["H", "2i", 0.0708, 0.9609, 0.6283], ["H", "2i", 0.1625, 0.5362, 0.6541], ["H", "2i", 0.1977, 0.4511, 0.9447], ["H", "2i", 0.2586, 0.0706, 0.3181], ["H", "2i", 0.2766, 0.6037, 0.437], ["H", "2i", 0.3266, 0.6452, 0.8202], ["H", "2i", 0.3194, 0.2736, 0.6268], ["H", "2i", 0.3421, 0.1875, 0.9076], ["H", "2i", 0.3452, 0.3015, 0.4612], ["H", "2i", 0.3518, 0.8057, 0.2418], ["H", "2i", 0.4741, 0.0199, 0.8143], ["H", "2i", 0.5035, 0.4529, 0.7146], ["H", "2i", 0.5209, 0.4016, 0.879], ["Ni", "1a", 0, 0, 0], ["C", "2i", -0.0064, 0.7255, 0.8718], ["C", "2i", 0.151, 0.7767, 0.5265], ["C", "2i", 0.1496, 0.4317, 0.7029], ["C", "2i", 0.169, 0.3829, 0.8723], ["C", "2i", 0.1726, 0.5224, 0.8025], ["C", "2i", 0.1985, 0.9036, 0.6082], ["C", "2i", 0.3141, 0.7022, 0.5009], ["C", "2i", 0.3347, 0.3423, 0.6981], ["C", "2i", 0.3508, 0.2934, 0.8597], ["C", "2i", 0.425, 0.1144, 0.3617], ["C", "2i", 0.412, 0.9608, 0.6645], ["C", "2i", 0.4738, 0.2438, 0.4424], ["C", "2i", 0.4722, 0.0982, 0.7536], ["O", "2i", 0.0209, 0.407, 0.195], ["S", "2i", 0.2232, 0.1876, 0.1219], ["S", "2i", 0.215, 0.8339, 0.9607]], "relaxed_in": "r²SCAN+rVV10", "starting_structure": "a measured one from the Crystallography Open Database"}, "ground_state": {"method": "r²SCAN+rVV10", "program": "dft", "energy_above_hull_meV_per_atom": 169, "band_gap_eV": 1.8, "magnetic_order": "none"}, "notes_on_the_results": {"notes": ["The valence bands are as high at a point near k = (0.32, 0.29, −0.36), to within 0.01 eV.", "The conduction bands are as low at a point near k = (0.27, 0.13, 0.27), to within 0.01 eV.", "The gap with spin–orbit coupling is HSE06's, less the 0.02 eV that the coupling takes from the gap in r²SCAN on this structure.", "The remaining notes are on the crystal's structure and ground state.", "Its volume ends 8% smaller than in the measured structure from which it began. The calculation leaves out thermal and zero-point expansion."]}, "run_times": {"this_property": ["HSE06 single point with band energies (67 atoms, 18 k-points, bands at 9 k-points): 44 s on 32 vCPUs (Intel Xeon).", "r²SCAN single point, 2 runs (67 atoms): 5 s (18 k-points) and 38 s (72 k-points) on 16 vCPUs.", "r²SCAN single point with band energies, 2 runs (67 atoms, 18 k-points): 19 s (bands at 45 k-points) and 48 s (bands at 83 k-points) on 16 vCPUs (Intel Xeon).", "r²SCAN+SOC single point with band energies (67 atoms, 18 k-points, with a search for the band edges over many further k-points): 55 s on 16 vCPUs (Intel Xeon).", "Together these used 67 vCPU-minutes.", "Of these, the runs added for a study of the band edges with spin–orbit coupling (methods run: r²SCAN, r²SCAN+SOC) used 44 vCPU-minutes.", "A calculation may also rest on runs that weren't added for it."]}}